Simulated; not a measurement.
{"fragment": "Ru(CH2C(CH)CH2)(CO)3", "formula": "RuC7H5O3", "face": "RuAl(110)", "about": "Part of a network of reactions for the thermal atomic layer deposition of RuAl on itself. The slab was cut from the crystal at rev-vdW-DF2's lattice (a = 2.993 Å), and is 6.3 Å thick, with its lowest 50% of atoms held and Al and Ru outermost. In rev-vdW-DF2 its surface energy is 42% above that of the lowest face that was tried, (100), at chemical potentials midway between those of the film's equilibria with its two neighbouring solids. In rev-vdW-DF2's tests of this slab with Cl, CO and an adatom, a finer k-mesh than the energies' moved an energy of adsorption by up to 0.007 eV (0.4%), a wider cell (where the site was the same) by 0.01 eV (0.6%), and more held layers by 0.05 eV (2.7%), where the percentages are of those energies' mean size. The clean slab has no moment in rev-vdW-DF2, but r²SCAN+rVV10 has a magnetic state that is 1 meV an atom lower, which isn't used.", "method": "Plane-wave PAW DFT. rev-vdW-DF2 made the structures and vibrations, from starts that learned potentials proposed, and r²SCAN+rVV10, optB88-vdW and RPBE are single points on those structures. optB88-vdW is close kin to rev-vdW-DF2, so their agreement shows little, and RPBE has no dispersion, so it binds large fragments too weakly. A star marks what is adsorbed. Each fragment is alone in its cell on a clean face, where a film that grows is crowded and rough. Energies are electronic, with no zero-point energy unless they say so. The slab is Al56Ru56, with its lowest 56 atoms held, in a cell of 1.77 nm² by 25 Å, with a dipole correction. Its k-mesh is 2×2 shifted for structures and 3×3 shifted for energies, which are extrapolated from a Gaussian smearing of 0.2 eV. Each energy had a search for lower electronic states. rev-vdW-DF2's also tested for a magnet, and the other methods have spin only where it found one. Free molecules and solids were relaxed in rev-vdW-DF2 too, in cells and meshes of their own, and each method has one cutoff for them and the slab. Atoms count as bonded within 1.22 times the sum of their covalent radii plus 0.1 Å, and hollows of different stacking aren't told apart. Wavenumbers are with the slab held still, so by the reduced mass the stretch of a bond to one of its atoms is too low, by up to about half where that atom is much the lighter.", "search": "The learned potential PET-MAD relaxed 112 starts, which were made by docking it at random sites. It then tried 96 changes to the lowest. Another learned potential relaxed 144 more starts. DFT relaxed 5 of the proposed structures. Its state came from none of those searches' starts, but from a second search or a saddle's descent.", "known_errors": ["Against 9 binding energies of H, O and small molecules on Ru, Rh and Ir, derived from measurements, the mean absolute error was 0.33 eV (29% of the mean size) in rev-vdW-DF2, 0.49 (43%) in r²SCAN+rVV10, 0.33 (29%) in optB88-vdW and 0.29 (25%) in RPBE. In rev-vdW-DF2, all of them were too strong. RPBE's error is mostly that of NH₃ and two alkanes, which it binds too weakly or not at all. In rev-vdW-DF2, 7 differences between them of over 0.2 eV (0.61 on average) were 25% off, and 100% had the right sign. So rev-vdW-DF2 missed our pass mark (0.2 eV and 25%, with differences under 50% off and 85% right in sign). Trends between faces are barely tested. No measured case had a halogen, a precursor or a large ligand, or was on Mo or a compound.", "In all 26 whole reactions that were checked against tabulated enthalpies (of metal halides, carbonyls and RuO₄), all four methods put the way from the gaseous precursor to the film too far uphill, by a mean 1.6 to 1.9 eV a molecule (47% to 57% of the mean size). Their spread doesn't show this error, and how it's shared among the steps is unknown.", "A random 75 early fragments were searched again, about three times as hard and from another seed. In rev-vdW-DF2 that found a state over 0.1 eV lower (3% of a mean formation energy) in 6 of them, by at most 0.8 eV. The larger ones among them had had about 50 to 65 starts on PET-MAD, where later ones have 112."], "first_starts_that_became_something_else_on_PET-MAD": {"Ru(CH2C(CH)CH2)(CO)2* + CO*": 46, "Ru(CH2C(CH)CH2)(CO)* + 2 CO*": 7, "Ru(CH2C(CH2)CHCO)(CO)2*": 4, "Ru(CH2C(CH2)CHOC)(CO)2*": 3, "others": 8}, "formation_energy_eV": {"reaction": "Ru(solid) + 7 CH4(g) + 3 H2O(g) → Ru(CH2C(CH)CH2)(CO)3* + 14.5 H2(g)", "rev-vdW-DF2": 6.35, "r²SCAN+rVV10": 6.94, "optB88-vdW": 6.38, "RPBE": 9.46, "range": "3.11 eV, 43% of their mean size (0.59 eV without RPBE)", "signs": "agree"}, "in_rev-vdW-DF2": {"bonded": "Ru to 2 Al and 2 Ru; C to 1 Ru (×3); C to 1 Al and 1 Ru; C to 1 Al and 2 Ru (×3); O to 1 Ru", "bonds_to_the_slab_Å": {"Ru1–Al(s)": [2.56, 2.6], "Ru1–Ru(s)": [2.74, 2.88], "C2–Ru(s)": [2.14], "C4–Ru(s)": [2.1], "C5–Ru(s)": [2.28], "C5–Al(s)": [2.54], "C8–Ru(s)": [2.29], "C11–Ru(s)": [1.97, 2.08], "C11–Al(s)": [2.5], "C13–Ru(s)": [2.15, 2.18], "C13–Al(s)": [2.22], "O14–Ru(s)": [2.3], "C15–Ru(s)": [1.98, 2.09], "C15–Al(s)": [2.47]}, "own_bonds_Å": {"Ru1–C2": 2.04, "C2–C4": 1.47, "C4–C5": 1.44, "C4–C8": 1.44, "Ru1–C11": 2.53, "Ru1–O12": 2.22, "C11–O12": 1.23, "Ru1–C13": 2.01, "C13–O14": 1.24, "Ru1–O16": 2.28, "C15–O16": 1.24}, "bader_charge_e": -2.67, "bader_charges_e": {"Ru1": 0.21, "C2": -0.32, "C4": -0.07, "C5": -0.28, "C8": -0.23, "C11": 0.4, "O12": -1.08, "C13": 0.26, "O14": -1.04, "C15": 0.39, "O16": -1.1}, "work_function_eV": {"clean": 4.91, "with_it": 4.95}, "d_band_centre_of_the_bonded_atoms_when_clean_eV": -0.83, "largest_move_of_a_slab_atom_Å": 0.26, "wavenumbers_cm-1": "120 124 133 148 164 174 198 217 243 252 284 286 288 314 321 333 349 370 380 390 401 421 431 467 489 567 608 672 756 778 881 916 959 980 999 1147 1287 1319 1423 1439 1457 1472 1511 2834 2961 2999 3050 3091", "poses_and_their_eV_above_it_on_the_structures_mesh": [["Ru to 2 Al and 2 Ru; C to 1 Ru (×3); C to 1 Al and 1 Ru; C to 1 Al and 2 Ru (×3); O to 1 Ru", 0.0], ["Ru to 2 Al and 2 Ru; C to 1 Al and 2 Ru (×3); C to 1 Ru (×2); O to 1 Ru (×2); C to 2 Ru", 0.43], ["Ru to 2 Al and 2 Ru; C to 1 Al and 2 Ru (×4); C to 1 Ru; O to 1 Ru (×2)", 0.44], ["Ru to 2 Al and 2 Ru; C to 1 Al and 1 Ru; C to 1 Ru; C to 1 Al and 2 Ru (×3); O to 1 Ru (×2)", 0.6], ["Ru to 1 Al and 2 Ru; C to 1 Al and 2 Ru (×2); C to 1 Al; C to 1 Ru (×3)", 0.61]], "structure_Å": "Ru1 0.00 0.00 1.96; C2 0.12 -2.04 2.09; H3 0.96 -2.24 2.79; C4 -0.93 -3.06 2.18; C5 -2.35 -2.82 2.10; H6 -2.99 -3.60 2.53; H7 -2.71 -1.81 2.30; C8 -0.59 -4.46 2.13; H9 0.47 -4.73 2.28; H10 -1.28 -5.18 2.58; C11 0.05 2.48 1.44; O12 0.17 2.12 2.62; C13 1.95 -0.28 1.55; O14 2.93 -0.24 2.30; C15 -2.45 0.60 1.46; O16 -2.15 0.37 2.64; Al(s) 1.14 0.89 -0.15; Al(s) -1.30 -0.93 -0.09; Ru(s) -1.34 1.73 0.09; Ru(s) 1.13 -1.80 0.22; Ru(s) -1.35 -3.54 0.18; Al(s) -3.76 -2.62 0.00; Ru(s) 1.05 3.47 0.06; Ru(s) 3.52 -0.05 0.09; Ru(s) -3.75 0.05 0.08"}, "notes_on_the_results": {"doubts": ["It has a ligand that touches its Ru only by another atom than the usual C, which is 2.57 Å away."]}, "run_times": ["a search for a fragment's poses with the learned potential PET-MAD (128 atoms): 1,871 s on 16 vCPUs (Intel Xeon).", "relaxations with a learned potential, and not DFT (128 atoms): 57 s on one shared H100.", "rev-vdW-DF2 relaxation of a slab, 6 runs (112 to 128 atoms): 59 to 433 s each on 16 vCPUs (AMD EPYC, Intel Xeon).", "rev-vdW-DF2 single point on a slab, with a search for lower electronic states, 3 runs (112 to 128 atoms): 43 to 1,091 s each on 16 vCPUs (AMD EPYC, Intel Xeon).", "r²SCAN+rVV10 single point on a slab, with a search for lower electronic states, 2 runs (112 to 128 atoms): 177 to 723 s each on 16 vCPUs (AMD EPYC, Intel Xeon).", "optB88-vdW single point on a slab, with a search for lower electronic states, 2 runs (112 to 128 atoms): 149 to 302 s each on 16 vCPUs (Intel Xeon).", "RPBE single point on a slab, with a search for lower electronic states, 2 runs (112 to 128 atoms): 69 to 216 s each on 16 vCPUs (AMD EPYC, Intel Xeon).", "rev-vdW-DF2 force constants of an adsorbate by finite differences in the DFT code, 3 runs (128 atoms): 772 to 3,031 s each on 16 vCPUs (AMD EPYC, Intel Xeon)."]}